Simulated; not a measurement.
{"formula": "BaHfN2", "space_group": "I-42d", "property": "point defect", "of": {"defect": "N vacancy"}, "method": {"name": "r²SCAN supercell at one k-point, searched from several starting structures in PBEsol, corrected for its size, and set against HSE06's band edges", "program": "VASP 6.6.1, with our DFT code for the band edges and the permittivity, and pydefect 0.10.1 for the correction", "known_error": "Seven anion vacancies' levels were 0.6 eV from measured ones on average; formation energies were 0.5 eV off for Schottky and Frenkel pairs, nearly all in halides, and a like calculation of neutral oxygen vacancies was 0.8 eV off."}, "notes": ["Charges from +3 to −3 were calculated, in a supercell of 48 atoms whose images lie 10.4 Å apart. There, at one mean-value k-point, away from Γ, VASP relaxed 17 defect structures with PBEsol, and then, with r²SCAN, the best at each charge that the defect held. A relaxation stops, often at its first step in the second functional, once it is predicted to gain under 4 meV more in the first or 8 meV in the second, and that gain is counted. One that runs out of steps may have up to 50 meV left. The size correction (after Kumagai and Oba) uses a static permittivity of 15.6 to 15.8 by axis.", "The band edges are HSE06's, by our DFT code, 3.1 eV apart. Aligned by the mean electrostatic potential, HSE06's valence-band top lies 0.43 eV below r²SCAN's, and its conduction-band bottom 0.01 eV above r²SCAN's, whose gap is 2.66 eV with the supercell's settings. These values leave out spin–orbit coupling, which narrows the ground state's gap by 0.07 eV. Unless it is said below, a deep level stays put while those edges move, so its depth changes by that edge's shift.", "Each charge's spin was chosen at a k-point that splits degenerate levels, and in PBEsol unless another came close there, so a higher one may be the true one.", "The remaining notes are on the crystal's structure and ground state.", "The gap in r²SCAN is typically 20 to 30% too narrow, by our tests."], "caution": "Some of these results are doubtful; see the notes after them.", "structure": {"cell": {"a": 5.957, "c": 8.632}, "sites": [["Ba", "4a", 0, 0, 0], ["Hf", "4b", 0, 0, 0.5], ["N", "8d", 0.3466, 0.25, 0.125]], "relaxed_in": "r²SCAN", "starting_structure": "a calculated one from the Alexandria database"}, "values": {"stable_charges": null, "transition_levels": null, "formation_energy_with_fermi_level_at_valence_band_top_eV": null, "formation_energy_with_fermi_level_in_mid_gap_eV": null}, "ground_state": {"method": "r²SCAN", "program": "our DFT code", "energy_above_hull_meV_per_atom": 68, "magnetic_order": "none"}, "notes_on_the_results": {"notes": ["The defect's levels aren't settled, since at a charge of +3 the whole cell rearranged. Started from the same rearrangement, the perfect supercell gains nothing that matters in PBEsol, so the rearrangement is the defect's own, and reaches too far for this cell.", "The study goes on without counting those runs of the defect, so none of the numbers below is settled. That leaves no calculated state at a charge of +3, though one there may be stable. It may lie far lower, so any formation energy below may be far too high, and any charge beyond those that were calculated is a guess. As the Fermi level rises through the gap, the defect's charge goes from +2 to +1, then 0, then −1. (+2/+1) lies 0.45 eV above the valence-band top and 2.65 eV below the conduction-band bottom. (+1/0) lies 2.42 eV above the valence-band top and 0.69 eV below the conduction-band bottom. (0/−1) lies 2.80 eV above the valence-band top and 0.31 eV below the conduction-band bottom.", "At a charge of +2, with one unpaired electron and 78% of the atoms' spin on two Hf, its 2 nearest Hf (at first 2.05 Å away) move by under 0.05 Å on average. At a charge of +1, its 2 nearest Hf (at first 2.05 Å away) move about 0.05 Å inwards. At a charge of 0, with one unpaired electron and 48% of the atoms' spin on two Hf and one Ba, its 2 nearest Hf (at first 2.05 Å away) move about 0.1 Å inwards. At a charge of −1, with two unpaired electrons and 38% of the atoms' spin on two Hf, its 2 nearest Hf (at first 2.05 Å away) move about 0.1 Å inwards.", "Formation energy, not settled: 1.03 eV with the Fermi level in mid-gap (−0.97 eV at the valence-band top and 1.59 eV at the conduction-band bottom), under the conditions of growth that favour the defect most, with a chemical potential, counted from the element at 0 K, of −2.19 eV for N, in equilibrium with elemental Ba and solid HfN from OQMD. Under the conditions that favour it least, it costs 1.16 eV more. Where the energy is below zero, the defect would form until it had moved the Fermi level.", "At a charge of 0 the defect can capture a hole from the valence-band top, which frees 2.42 eV. Its luminescence isn't settled, since its levels aren't, so these numbers are only for information. The atoms then move, by 4.0 amu^½ Å in mass-weighted distance, and give 0.40 eV to phonons, so the emission peaks at 2.02 eV. Of that relaxation, 0.18 eV is the correction for the cell's size, mostly for the ions' polarisation beyond it. The motion and its forces are only those within the cell. By the forces that set off that motion, the phonons' mean energy is 51 meV, and so the Huang–Rhys factor is 7.8. That makes the band 0.33 eV wide at half its height in the cold, and 0.39 eV at 300 K. The two states' parabolas cross 2.6 eV up, which is the classical barrier to capture without light. Any error in HSE06's gap passes into these energies.", "At a charge of +3 at least one starting structure didn't settle, or rearranged the whole cell, and is left out. The spin isn't settled, since with no unpaired electrons the charge of −1 lies only about 0.11 eV higher than with two.", "These further numbers aren't settled. A state at a charge of +3 isn't counted, since the whole cell rearranged. If it is counted, then by r²SCAN's own states, at +3, +2, +1, 0, −1, −2 and −3, (+3/+2) lies 0.29 eV above the valence-band top.", "The remaining notes are on the crystal's structure and ground state.", "The crystal lies 68 meV per atom above another structure of this formula, one from the Materials Project in space group P4/nmm."]}, "run_times": {"this_property": ["Our DFT code, HSE06 single point with band energies (8 atoms, 75 k-points, bands at 1 k-point): 37 s on 16 vCPUs (Intel Xeon).", "Our DFT code, r²SCAN single point with band energies (8 atoms, 5×5×5 k-mesh, bands at 4 k-points): 11 s on 4 vCPUs (Intel Xeon).", "Our DFT code, r²SCAN DFPT Γ-point phonons, permittivity and Born charges with their ground state (8 atoms, 5×5×5 k-mesh, further k-points of its own for the field's response): 18 s on 16 vCPUs (AMD EPYC).", "pydefect, finite-size charge corrections, 23 runs: 1 to 3 s each on 4 vCPUs, summing to 46 s.", "Its runs, timed or not, include those on the perfect crystal, and any on an element, but not those behind its hull of competing phases."]}}